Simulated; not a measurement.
{"formula": "CdZnTe2", "space_group": "Cm", "property": "point defect", "of": {"defect": "Te vacancy", "site": ["Te", "2a", 0.4383, 0, 0.7911]}, "method": {"name": "HSE06 supercell at one k-point, with the atoms held where r²SCAN+rVV10 left them after a search in PBEsol, and corrected for its size", "program": "VASP 6.6.1, with our DFT code for the band gap and the permittivities, and pydefect 0.10.1 for the correction", "known_error": "Seven anion vacancies' levels were 0.5 eV from measured ones on average."}, "notes": ["Charges from +2 to −2 were calculated, in a supercell of 48 atoms whose images lie 11.8 Å apart. There, at one mean-value k-point, away from Γ, VASP relaxed 16 defect structures with PBEsol, and then, with r²SCAN+rVV10, the best at each charge that the defect held. A relaxation stops, often at its first step in the second functional, once it is predicted to gain under 4 meV more in the first or 8 meV in the second, and that gain is counted. One that runs out of steps may have up to 50 meV left. The size correction (after Kumagai and Oba) uses a static permittivity of 10.5 to 10.6 by axis. Of three sites it is on the one that is lowest at a charge of +2, by 0.04 and 0.05 eV in PBEsol. Its other charges were started only there, and on another site its levels may differ. Of the four sites that Te has, only three were calculated.", "Only the nearest neighbours are listed, so longer bonds may be left out.", "The remaining notes are on the crystal's structure and ground state.", "The gap in r²SCAN+rVV10 is typically 20 to 30% too narrow, by our tests.", "With spin–orbit coupling a gap in r²SCAN+rVV10 is usually too narrow, so it needn't be nearer the real one than the gap without."], "caution": "Some of these results are doubtful; see the notes after them.", "values": {"host_band_gap_eV": 1.83, "stable_charges": [2, 0, -2], "transition_levels": [{"charges": "+2/0", "above_valence_band_eV": 0.71, "below_conduction_band_eV": 1.12}, {"charges": "0/-2", "above_valence_band_eV": 1.69, "below_conduction_band_eV": 0.14}]}, "structure": {"cell": {"a": 14.74, "b": 4.433, "c": 7.747, "beta": 99.74}, "sites": [["Cd", "2a", 0, 0, 0], ["Cd", "2a", 0.2449, 0, 0.7371], ["Zn", "2a", 0.4938, 0, 0.4858], ["Zn", "2a", 0.7488, 0, 0.2468], ["Te", "2a", 0.1938, 0, 0.0712], ["Te", "2a", 0.4383, 0, 0.7911], ["Te", "2a", 0.6753, 0, 0.5347], ["Te", "2a", 0.9306, 0, 0.3174]], "relaxed_in": "r²SCAN+rVV10", "starting_structure": "a calculated one from the Alexandria database"}, "ground_state": {"method": "r²SCAN+rVV10", "program": "our DFT code", "energy_above_hull_meV_per_atom": 8, "magnetic_order": "none"}, "notes_on_the_results": {"notes": ["VASP then ran HSE06 on five of the defect's structures and on the perfect cell, with the atoms held. Those are the states that were stable in r²SCAN or might become so, and the hybrid hasn't tested any other charge. The valence-band top is the perfect cell's highest level, moved by r²SCAN's step from its k-point to the true top, and the gap of 1.8 eV is HSE06's by our DFT code. These values leave out spin–orbit coupling, which narrows the ground state's gap by 0.25 eV.", "As the Fermi level rises through the gap, the defect's charge goes from +2 to 0, then −2. (+2/0) lies 0.71 eV above the valence-band top and 1.12 eV below the conduction-band bottom. It takes more than one electron at once (negative U), and there the charge +1 lies 0.43 eV higher. (0/−2) lies 1.69 eV above the valence-band top and 0.14 eV below the conduction-band bottom. It takes more than one electron at once (negative U), and there the charge −1 lies 0.16 eV higher.", "Counting from the valence-band top, the study from r²SCAN+rVV10's energies, in the same gap, has (+2/0) at 0.50 eV; (0/−2) at 1.50 eV.", "At a charge of +2, its nearest Zn (at first 2.63 Å away) moves about 0.6 Å outwards, and its 3 nearest Cd (at first 2.81 Å away) move about 0.6 Å outwards. At a charge of 0, its nearest Zn (at first 2.63 Å away) moves about 0.5 Å outwards, and its 3 nearest Cd (at first 2.81 Å away) move by up to 0.4 Å outwards and 0.8 Å inwards. At a charge of −2, one Cd atom nearby moves 1.3 Å towards the site, and then has 1 Zn at 2.62 Å and 2 Te at 3.06 Å, while 2 other Cd atoms move 0.8 Å towards the site.", "That near the conduction-band bottom, and at so high a charge, (0/−2) may not lie in the gap at all, given the error of the correction for the cell's size.", "Another form of this crystal is 4 meV per atom lower, so this one may be unstable to a distortion that this supercell can't hold."]}, "run_times": {"this_property": ["Our DFT code, r²SCAN single point, 2 runs (8 atoms): 8 s (36 k-points) and 20 s (160 k-points) on 4 vCPUs (AMD EPYC).", "Our DFT code, r²SCAN single point with band energies, 3 runs (8 atoms): from 9 s (36 k-points, bands at 11 k-points) to 29 s (36 k-points, bands at 100 k-points) on 4 vCPUs (AMD EPYC), summing to 56 s.", "Our DFT code, HSE06 single point (8 atoms, 72 k-points): 2.2 min on 16 vCPUs (AMD EPYC).", "Our DFT code, r²SCAN DFPT Γ-point phonons, permittivity and Born charges with their ground state (8 atoms, 96 k-points, 432-point k-mesh for the density and further k-points of its own for the field's response): 3.7 min on 16 vCPUs (AMD EPYC).", "pydefect, finite-size charge corrections, 20 runs: 2 to 3 s each on 4 vCPUs, summing to 48 s.", "Its runs, timed or not, include those on the perfect crystal, and the semilocal search for the defect's structures."]}}